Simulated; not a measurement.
{"formula": "UZrSe4", "space_group": "C2/m", "property": "orbital make-up of the electronic states", "method": {"name": "r²SCAN+rVV10, with Löwdin's projections of the states", "program": "our DFT code", "known_error": "In our tests on 61 crystals, our DFT code and VASP agreed within 0.05 eV on a centre and 1 point on a share nine times in ten, but another choice of orbitals often changes a share by 10 to 60% of itself, and typically moves a centre by 0.1 eV, or by 0.3 for an early metal's d and 0.7 for a metal's p."}, "notes": ["Our DFT code projects the states on free atoms' orbitals, made orthogonal by Löwdin's method, and our own script averages over energy, so counts and shares are approximate.", "A shell's centre is the mean energy of the middle 80% of its filled states, over all its element's atoms, and its marks are the means around their 10% and 90% points. Its count includes its share of the bonds, so a formally empty shell has one too.", "Energies are from the Fermi level, and states are counted down to −12 eV, or −17 for U 6d, Zr 4d and Se 4p. A shell may have gaps between its marks, so its centre is a mean and needn't be a level. Weight in a distant band can pull a mark far out, and the centre too.", "In reality the 5f states of U are much changed by spin–orbit coupling and by correlation, which are left out, so their figures are only a rough guide.", "Densities of states are of both spins, and are converged to about 5%, except beside narrow peaks and in dips. Those at the Fermi level are averaged over about 0.1 eV, so beside a steep edge they take in its tail.", "The rest of the states lies in shells that aren't named, such as most elements' outer s, or in no orbital, as between the atoms. Most metals' empty p shells aren't projected on, so their neighbours' counts and shares take in part of that weight.", "The d shell of U is wide enough to take in part of the neighbours' states, so its weight in the filled states and at the Fermi level can be too high.", "These states are calculated without spin–orbit coupling, which would split Se 4p.", "The remaining notes are on the crystal's structure and ground state.", "A partly filled 5f shell has several states in r²SCAN, and a calculation can end in one that is up to 0.1 eV per atom above the lowest, with another gap and another ranking of the magnetic orders.", "The ground state's moments on uranium are the spins alone, without the orbital moments that spin–orbit coupling brings. The real moments on uranium, and their order, may be quite different, or they may vanish.", "r²SCAN puts the filled 5f levels of uranium too high and the empty ones too low, which can close a gap, and then makes its magnetic order unreliable.", "r²SCAN+rVV10 can give a metal moments that are too large, or that the real one lacks, and can choose the wrong order."], "caution": "The crystal's structure or ground state is in some doubt; see the notes after the results.", "structure": {"cell": {"a": 12.709, "b": 3.982, "c": 6.888, "beta": 101.04}, "sites": [["U", "2a", 0, 0, 0], ["Zr", "2d", 0, 0.5, 0.5], ["Se", "4i", 0.1218, 0, 0.3873], ["Se", "4i", 0.3759, 0, 0.1382]], "relaxed_in": "r²SCAN+rVV10", "starting_structure": "a calculated one from the Alexandria database"}, "values": {"filled_shells": {"U 6d": {"electrons_per_atom": 2.4, "centre_eV": null, "lower_mark_eV": null, "upper_mark_eV": -2.2}, "U 5f": {"electrons_per_atom": 2.9, "centre_eV": -1.13, "lower_mark_eV": -2.7, "upper_mark_eV": -0.3}, "Zr 4d": {"electrons_per_atom": 2.6, "centre_eV": null, "lower_mark_eV": null, "upper_mark_eV": -2.1}, "Se 4p": {"electrons_per_atom": 4.4, "centre_eV": -2.99, "lower_mark_eV": -4.4, "upper_mark_eV": -1.7}}, "states_at_the_fermi_level_per_eV_per_atom": 0.38, "mean_states_per_eV_per_atom_in_ranges_from_the_fermi_level": {"−1.5 to 0 eV": 0.3, "−0.3 to 0 eV": 0.23, "0 to 0.3 eV": 0.44, "0 to 1.5 eV": 1.05}, "shares_at_the_fermi_level_percent": {"U 5f": 69, "Zr 4d": 17, "Se 4p": 8, "U 6d": 4, "the rest": 2}, "states_at_the_fermi_level_per_eV_per_atom_of_its_element": {"U 6d": 0.088, "U 5f": 1.57, "Zr 4d": 0.39, "Se 4p": 0.045}}, "ground_state": {"method": "r²SCAN+rVV10", "program": "our DFT code", "energy_above_hull_meV_per_atom": 55, "magnetic_order": "ferromagnetic", "kind_of_order_is_decided_in_this_method": false}, "notes_on_the_results": {"notes": ["Part of U 6d lies far down, among the s bands, which pull its lower mark down to −13.1 eV, and can pull its centre too, which comes out at −4.70 eV, so neither is given as a value.", "Part of Zr 4d lies far down, among the s bands, which pull its lower mark down to −9.1 eV, and can pull its centre too, which comes out at −3.57 eV, so neither is given as a value.", "Within 1.5 eV of the Fermi level the density of states, per eV and atom and averaged over about 0.1 eV, is highest (2.23) at the upper end of that range. Within 1.5 eV of the Fermi level it is lowest (0.039) at −1.05 eV.", "The remaining notes are on the crystal's structure and ground state.", "The magnetic order is undecided, since the lowest states are too close to rank with confidence."]}, "run_times": {"this_property": ["Our DFT code, r²SCAN+rVV10 single point with density of states (6 atoms, 486 k-points, 2,890-point k-mesh for the density of states, spin-polarised): 2.1 min on 16 vCPUs (Intel Xeon)."]}}